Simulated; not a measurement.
{"formula": "C12H14Cl8N2Sb2", "space_group": "P-1", "property": "relaxed structure and formation energy", "method": {"name": "r²SCAN+rVV10", "program": "dft", "known_error": "On molecular and organic crystals with hydrogen in our tests, none with a Hubbard U, it put 14 formation energies 0.1 eV per atom below their measured enthalpies, and made volumes 5% too small, on average. Its competing phases and elements may have used any of our builds. Put on one zero, their energies agreed within 0.13 meV per atom in nine of ten, but about one magnetic run in fifty ended in another state."}, "notes": ["DFT took every step of the relaxation. No distortion of lower symmetry was looked for, except any that an order of spins or orbitals brings, so the crystal may be unstable against one.", "The values with spin–orbit coupling rest on a further run, with no atom moved. All the others leave it out.", "The hull is built from a list of measured and predicted phases of these elements, in the same method. Most of those were relaxed by a learned potential and then loosely by DFT, which in a few left the potential's cell as it was.", "The formation energy leaves out zero-point energy, which matters with so much hydrogen.", "The cohesive energy is relative to free atoms, and not to free molecules.", "An organic compound can lie far above the hull and still keep, since its bonds change only over high barriers.", "The groups are judged by their atoms' distances, and leave out bonds to metals.", "A label such as H1 counts that element's sites, in the structure's order.", "Our list of phases has no other structure of this formula, so none was compared."], "caution": "Some of these results are doubtful; see the notes after them.", "values": {"formation_energy_eV_per_atom": -0.364, "energy_above_hull_meV_per_atom": 141, "cohesive_energy_eV_per_atom": 4.33, "band_gap_eV": 1.7, "gap_is_direct": false, "least_direct_gap_eV": 1.75, "density_g_per_cm3": 2.19, "volume_Å3_per_atom": 14.26, "magnetic_order": "none", "formation_energy_with_spin_orbit_eV_per_atom": -0.362, "band_gap_with_spin_orbit_eV": 1.7, "least_direct_gap_with_spin_orbit_eV": 1.75, "covalent_groups_of_non_metals_per_formula_unit": {"C12H14N2": 1}, "dimensions_of_bonding": 0, "is_polar": false, "nearest_neighbours_Å": {"H–C": 1.08, "N–C": 1.34, "C–C": 1.37, "Sb–Cl": 2.42, "H–Cl": 2.49}, "neighbours": {"N": "3 C (1 at 1.34, 1 at 1.35 and 1 at 1.47 Å)", "H1, H2, H3, H4, H5, H6 and H7": "1 C at 1.08 to 1.09 Å", "Sb": "6 Cl (5 at 2.42 to 2.85 and 1 at 3.24 Å)", "C1": "3 C (2 at 1.40 and 1 at 1.48 Å)", "C2": "3 H at 1.09 Å and 1 N at 1.47 Å", "C3 and C5": "1 H at 1.08 Å, 1 N at 1.34 to 1.35 Å and 1 C at 1.37 to 1.38 Å (N–C–C 121°)", "C4 and C6": "1 H at 1.08 Å and 2 C at 1.37 to 1.40 Å (C–C–C 120°)", "Cl1": "2 Sb at 2.42 and 3.24 Å (175° apart)", "Cl2 and Cl4": "1 Sb at 2.48 to 2.50 Å", "Cl3": "1 H at 2.49 Å (bonded to another atom) and 2 Sb at 2.79 and 2.85 Å (Sb–Cl–Sb 92°)"}, "lowest_mixture_of_other_formulas": [{"formula": "NH4Cl", "space_group": "P-43m", "share_of_atoms": 0.316, "formation_energy_eV_per_atom": -0.706, "structure_is_from": "the Materials Project"}, {"formula": "C", "share_of_atoms": 0.276}, {"formula": "SbCl3", "space_group": "Pnma", "share_of_atoms": 0.21, "formation_energy_eV_per_atom": -1.099, "structure_is_from": "the Materials Project"}, {"formula": "CH4", "space_group": "I-43m", "share_of_atoms": 0.197, "formation_energy_eV_per_atom": -0.258, "structure_is_from": "the Materials Project"}], "energy_above_that_mixture_meV_per_atom": 141}, "measured": ["The calculation began from the structure of COD 2100037 (Acta Crystallographica B, 2005, doi:10.1107/S0108768105009651).", "Measured: volume 14.87 Å³/atom (diffraction)."], "structure": {"cell": {"a": 5.656, "b": 9.294, "c": 11.575, "alpha": 66.43, "beta": 91.19, "gamma": 78.07}, "sites": [["N", "2i", 0.0178, 0.1679, 0.1704], ["H", "2i", -0.1323, 0.3476, -0.0083], ["H", "2i", 0.0002, 0.8444, 0.0061], ["H", "2i", 0.1917, 0.2771, 0.011], ["H", "2i", 0.2074, 0.9761, 0.8426], ["H", "2i", 0.2328, 0.0989, 0.6137], ["H", "2i", 0.2366, 0.3083, 0.1964], ["H", "2i", 0.2311, 0.1994, 0.4263], ["Sb", "2i", 0.477, 0.4086, 0.6893], ["C", "2i", 0.0006, 0.0366, 0.4304], ["C", "2i", 0.0202, 0.2421, 0.0323], ["C", "2i", 0.114, 0.9426, 0.778], ["C", "2i", 0.1258, 0.0094, 0.6493], ["C", "2i", 0.1366, 0.2175, 0.2439], ["C", "2i", 0.1305, 0.1544, 0.373], ["Cl", "2i", 0.0935, 0.5964, 0.3003], ["Cl", "2i", 0.4287, 0.5296, 0.8476], ["Cl", "2i", 0.4318, 0.7213, 0.4895], ["Cl", "2i", 0.438, 0.8691, 0.1413]], "relaxed_in": "r²SCAN+rVV10", "before_relaxation": {"source": "a measured one from the Crystallography Open Database", "space_group": "P-1", "cell": {"a": 5.707, "b": 9.386, "c": 11.743, "alpha": 66.77, "beta": 89.3, "gamma": 78.68}, "sites": [["N", "2i", 0.0094, 0.1653, 0.1748], ["H", "2i", 0.033, 0.33, 0.013], ["H", "2i", 0.1088, 0.761, 0.001], ["H", "2i", 0.1296, 0.1871, 0.0148], ["H", "2i", 0.1962, 0.9791, 0.8177], ["H", "2i", 0.2079, 0.089, 0.6078], ["H", "2i", 0.2123, 0.291, 0.205], ["H", "2i", 0.2132, 0.1892, 0.4163], ["Sb", "2i", 0.4824, 0.4073, 0.6907], ["C", "2i", 0.0028, 0.0353, 0.4313], ["C", "2i", 0.0163, 0.2367, 0.0384], ["C", "2i", 0.1129, 0.9452, 0.77], ["C", "2i", 0.1198, 0.0114, 0.6433], ["C", "2i", 0.1264, 0.2126, 0.2439], ["C", "2i", 0.1283, 0.1517, 0.3714], ["Cl", "2i", 0.0985, 0.5993, 0.3053], ["Cl", "2i", 0.4375, 0.5208, 0.8486], ["Cl", "2i", 0.4433, 0.7145, 0.4951], ["Cl", "2i", 0.4498, 0.8641, 0.1473]]}}, "notes_on_the_results": {"notes": ["Through its 6 Cl, Sb shares an edge with 1 Sb, and corners with 2 Sb (Sb–Cl–Sb 175°). That count leaves out N and C.", "The strongest bonds, judged by their lengths, form separate C₁₂H₁₄N₂ and Sb₂Cl₈ groups, and the shortest contact between those is H–Cl at 2.49 Å. Between atoms other than H it is C–Cl at 3.22 Å.", "The formation energy is relative to N₂ molecules, H₂ molecules, rhombohedral Sb, graphite and Cl₂ molecules.", "No moments survive from a start with parallel spins.", "The band gap is indirect, from the zone-boundary point k = (0.5, 0, −0.5) to the zone-boundary point k = (0.5, 0.5, 0.5). The least direct gap lies at the zone-boundary point k = (0.5, 0, −0.5). Here k is in the reciprocal axes of the conventional cell.", "In our tests on crystals of molecules, so narrow a gap in r²SCAN+rVV10 was typically 25 to 40% narrower than HSE06's, which may itself be too narrow."]}, "run_times": {"relaxation_and_ground_state": ["The learned potential PET-MAD, first guess at the structure, which DFT may not use (38 atoms): 13 s on 4 vCPUs (Intel Xeon).", "r²SCAN+rVV10 single point, 3 runs (38 atoms): from 4 s (12 k-points) to 14 s (24 k-points, spin-polarised) on 16 vCPUs, summing to 30 s.", "r²SCAN+rVV10 relaxation, 5 runs (38 atoms): from 9 s (80 k-points, 2 steps) to 33 s (24 k-points, 11 steps) on 16 vCPUs, summing to 97 s.", "r²SCAN+rVV10 single point with band energies, 2 runs (38 atoms, 24 k-points): 12 s (bands at 111 k-points) and 76 s (bands at 45 k-points) on 16 vCPUs.", "r²SCAN+rVV10+SOC single point with band energies (38 atoms, 12 k-points, bands at 11 k-points): 12 s on 16 vCPUs (AMD EPYC).", "Together these used 61 vCPU-minutes."]}}